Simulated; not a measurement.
{"formula": "Nb4W3", "space_group": "Cm", "property": "Bader charges", "method": {"name": "r²SCAN, with Bader's analysis of the density", "program": "our DFT code", "known_error": "In our tests on over 100 crystals, our DFT code's and VASP's mean charges of an element differed by 0.01 e in the median, and by about 0.3 e at most, in perchlorates, where our DFT code's match a calculation with all the electrons."}, "notes": ["Sites are numbered by element in the order of the structure's list, and are given only where an element's atoms differ by 0.05 e or more.", "A Bader charge is not an oxidation state: in a salt it's usually smaller, and in an alloy it also counts how the atoms share the space.", "Our own script averages the atoms' charges, and gives any maximum of the density on a bond between two like atoms of a non-metal or metalloid to those atoms.", "Electrons between the atoms, as in an electride, count as an atom's unless the density has a maximum there.", "The values leave out spin–orbit coupling."], "caution": "The crystal's structure or ground state is in some doubt; see the notes after the results.", "values": {"mean_charges_e": {"Nb": 0.42, "W": -0.56}, "charges_of_unlike_sites_e": {"Nb1": 0.39, "Nb2": 0.58, "Nb3": 0.43, "Nb4": 0.28, "W1": -0.65, "W2": -0.6, "W3": -0.43}, "mean_basin_volumes_Å3": {"Nb": 15.6, "W": 18.8}}, "structure": {"cell": {"a": 10.279, "b": 3.221, "c": 7.247, "beta": 98.08}, "sites": [["Nb", "2a", 0, 0, 0], ["Nb", "2a", 0.1406, 0, 0.4319], ["Nb", "2a", 0.2832, 0, 0.8513], ["Nb", "2a", 0.7174, 0, 0.1462], ["W", "2a", 0.4261, 0, 0.2905], ["W", "2a", 0.5679, 0, 0.7114], ["W", "2a", 0.8611, 0, 0.5706]], "relaxed_in": "r²SCAN", "starting_structure": "a calculated one from the Alexandria database"}, "ground_state": {"method": "r²SCAN", "program": "our DFT code", "energy_above_hull_meV_per_atom": 15, "magnetic_order": "none"}, "notes_on_the_results": {"notes": ["The remaining notes are on the crystal's structure and ground state.", "Another structure of this formula, one from OQMD in space group R-3m, lies 9 meV per atom below the crystal."]}, "run_times": {"this_property": ["Our DFT code, r²SCAN single point with Bader charges (7 atoms, 800 k-points): 19 s on 16 vCPUs (AMD EPYC)."]}}